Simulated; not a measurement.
{"film": "amorphous Ga₂O₃", "defect": "an oxygen vacancy", "method": "Plane-wave PAW DFT in VASP 6.6.1, with the potentials In_d, Ga_d_GW, Zn, O and H, at 450 eV, in a periodic amorphous cell of about 72 metal atoms, made self-consistent at the one k-point (¼, ¼, ¼). Each run begins with a rough one in PBEsol, which in a charged cell gives a BRMIX warning, as it starts from neutral atoms. Every run is a single point at a structure that r²SCAN relaxed in our DFT code, in a cell that a learned potential had quenched. A defect's structure is a minimum from a search about one site. It needn't be the lowest there, nor its charge the stable one. The cell has one defect for about 100 O, and a uniform background cancels any charge. Its O are matched to the perfect film's by the least movement, which also names any vacant site, and a distance from the defect is from the nearest of that site and its H. r²SCAN and LAK are meta-GGAs, and HSE06 is a screened hybrid. A hyperfine coupling, as ESR or ENDOR sees it, is between the cell's one unpaired electron and a nucleus, with the atoms at rest, scalar relativity and no spin–orbit coupling. It has an isotropic (Fermi contact) part and a dipolar one, and its principal values include both. The core's polarisation is included for O, and left out for the metals. The nuclear g-factors are 5.586 for ¹H, −0.758 for ¹⁷O, 1.231 for ¹¹⁵In, 1.344 for ⁶⁹Ga and 0.350 for ⁶⁷Zn, from PySCF's table. An atom's spin is that within its own sphere, so the atoms' spins add up to less than one, and H's small sphere holds only about 37% of a neutral H atom's. The spread is the share of the atoms over which the spin lies, by the participation ratio of their spins' sizes. The pattern's standard deviation is that in field of all the ESR lines together, resolved splittings included, from the couplings of all the cell's In, Ga and H, taken as those isotopes, over all directions, at a g of 2 and in a much greater field. It isn't one line's width, and where one nucleus gives most of it, ESR may see separate lines. In, Ga and Zn count as bonded to O within 2.65, 2.35 and 2.5 Å, and to H within 2.45, 2.2 and 2.25, and H to O within 1.3.", "film's_making": "The film is modelled by 8 cubic, periodic and stoichiometric cells of 180 atoms, with no surface and no hydrogen of their own. A learned potential cooled each from a melt, at 10 K/ps from 1,900 to 700 K, at no pressure. r²SCAN relaxed the cells to zero pressure, though a cube keeps a shear stress of about 1 GPa, and aged them: it put a vacancy (neutral, and +2) or a proton at each O, or a hydride beside each metal atom, relaxed, undid that and relaxed again, and kept any form that was over 0.04 eV lower with no O–O or metal–metal bond. A wider search can still find lower ones. A sputtered or ALD film isn't made so, and its structure may differ.", "known_errors": "Such a form is almost never the stable one, and many sites have none. Of about 2,100, 99% lay over the mean of the two neighbouring charges in HSE06, and a neutral H atom by 1.7 to 3.2 eV. In eight small radicals in r²SCAN, each element's largest principal values were on average within 3% of those of PySCF with all electrons. In another, whose spin lies in a p orbital of O, r²SCAN's isotropic part there was 50% too large, and HSE06's 4%. At a Zn with spin in its d shell, the core's term that is left out can exceed the isotropic coupling. In six defects' cells in r²SCAN, four k-points moved the largest isotropic coupling by at most 3%, though in three the gap closed, so a larger cell, which wasn't tried, might not hold the electron so. LAK's and HSE06's values are at r²SCAN's structure, and would differ at their own. No second code has repeated a film.", "lab_check": "Against the largest principal values at ten nuclei, of interstitial Zn in ZnSe, H in CaF₂, muonium in MgO and the radicals ZnH, GaO and InO, HSE06's median miss was 5%, with eight within 30%, which passes our bars of 15% and three quarters. r²SCAN's was 5%, and LAK's 6%. But the only Ga and In among them, in GaO and InO, were 46 and 68% too small in HSE06, 30 and 44% in r²SCAN, and 10 and 12% in LAK. We found no measured coupling of a vacancy, or in a film.", "series": "Hyperfine couplings: oxygen vacancies in amorphous Ga₂O₃", "cell": {"name": "cell 2, site 103", "atoms_with_no_defect": "Ga72 O108", "side_Å": 12.88, "film's_density_g/cm³": 5.26}, "charge": "+1", "metals_about_the_vacant_site_in_the_perfect_film": "Ga3", "atoms_within_4_Å_of_the_defect_or_described_below,_by_their_numbers_in_this_cell,_xyz_in_Å": "the vacant site: 0.00 0.00 0.00; Ga 44: -1.81 -0.06 -0.25; Ga 64: 1.14 -1.52 -0.12; O 78: 1.73 -0.24 1.12; Ga 1: 1.44 1.50 0.73; O 139: 1.70 -0.21 -1.76; O 177: 0.06 2.73 0.54; O 75: -2.40 -1.10 1.19; O 172: 0.37 -2.64 1.26; O 165: -2.49 1.69 -0.30; O 88: -1.01 0.91 2.78; O 80: -2.56 -0.62 -1.81; O 175: -0.88 1.47 -2.74; O 169: 0.70 -2.69 -1.64; Ga 6: -1.47 -2.77 1.40; O 160: 2.78 1.99 -0.42; Ga 25: -1.10 2.65 2.06; O 101: 2.87 -2.18 -0.47; Ga 62: 1.05 -0.34 -3.49; O 173: 2.16 1.87 2.42; Ga 53: 3.37 0.60 -1.54; Ga 32: -2.07 2.63 -1.87; Ga 23: -2.57 -0.23 2.91; Ga 66: -4.12 -1.64 -2.15; Ga 34: -3.86 2.62 0.70", "electrons": "one more than O²⁻, OH⁻, H⁻ and H₂ need", "spin's_spread": {"r²SCAN": 0.028, "LAK": 0.029, "HSE06": 0.025}, "atom_with_the_most_spin_in_its_sphere": {"r²SCAN": "Ga 44", "LAK": "Ga 44", "HSE06": "Ga 44"}, "nuclei,_which_are_any_H_and_the_atoms_with_the_most_spin_or_contact_density": [{"nucleus": "⁶⁹Ga of atom 44", "neighbours": "O at 1.82, 1.88 and 1.88 Å; nearest metal Ga at 3.15 Å", "from_the_defect_Å": 1.83, "in_the_perfect_film": "O at 1.82, 1.83, 1.86 and 1.87 Å; nearest metal Ga at 3.15 Å", "moved_from_there_Å": 0.07, "spin_in_s,_p_and_d": {"r²SCAN": "0.128 0.119 0.006", "LAK": "0.130 0.116 0.005", "HSE06": "0.131 0.121 0.008"}, "isotropic_coupling_MHz": {"r²SCAN": 2505, "LAK": 2567, "HSE06": 2525}, "principal_values_MHz": {"r²SCAN": [2429, 2430, 2657], "LAK": [2487, 2488, 2727], "HSE06": [2447, 2448, 2681]}}, {"nucleus": "¹⁷O of atom 75", "neighbours_(and_how_many_O_each_metal_has)": "Ga at 1.88 Å (3 O), Ga at 1.92 Å (5 O), Ga at 1.93 Å (5 O)", "from_the_defect_Å": 2.9, "in_the_perfect_film": "Ga at 1.87 Å (4 O), Ga at 1.92 Å (5 O), Ga at 1.92 Å (5 O)", "moved_from_there_Å": 0.01, "spin_in_s,_p_and_d": {"r²SCAN": "0.007 0.069 0.000", "LAK": "0.007 0.071 0.000", "HSE06": "0.007 0.066 0.000"}, "isotropic_coupling_MHz": {"r²SCAN": -59.8, "LAK": -62.0, "HSE06": -59.1}, "principal_values_MHz": {"r²SCAN": [-45.6, -45.9, -87.9], "LAK": [-48.3, -48.6, -89.2], "HSE06": [-45.1, -45.6, -86.6]}}, {"nucleus": "¹⁷O of atom 80", "neighbours_(and_how_many_O_each_metal_has)": "Ga at 1.82 Å (3 O), Ga at 1.87 Å (5 O), Ga at 1.89 Å (5 O)", "from_the_defect_Å": 3.2, "in_the_perfect_film": "Ga at 1.82 Å (4 O), Ga at 1.88 Å (5 O), Ga at 1.90 Å (5 O)", "moved_from_there_Å": 0.11, "spin_in_s,_p_and_d": {"r²SCAN": "0.005 0.038 0.000", "LAK": "0.005 0.041 0.000", "HSE06": "0.006 0.036 0.000"}, "isotropic_coupling_MHz": {"r²SCAN": -48.5, "LAK": -49.6, "HSE06": -47.9}, "principal_values_MHz": {"r²SCAN": [-40.4, -40.5, -64.5], "LAK": [-41.5, -41.6, -65.6], "HSE06": [-40.1, -40.4, -63.2]}}, {"nucleus": "⁶⁹Ga of atom 64", "neighbours": "O at 1.87, 1.89, 1.94, 1.98 and 2.17 Å; nearest metal Ga at 2.83 Å", "from_the_defect_Å": 1.9, "in_the_perfect_film": "O at 1.93, 1.93, 1.98, 1.99, 2.00 and 2.24 Å; nearest metal Ga at 2.83 Å", "moved_from_there_Å": 0.06, "spin_in_s,_p_and_d": {"r²SCAN": "0.010 0.015 0.008", "LAK": "0.008 0.013 0.009", "HSE06": "0.009 0.016 0.009"}, "isotropic_coupling_MHz": {"r²SCAN": 182, "LAK": 156, "HSE06": 170}, "principal_values_MHz": {"r²SCAN": [168, 169, 210], "LAK": [141, 142, 186], "HSE06": [156, 157, 199]}}, {"nucleus": "⁶⁹Ga of atom 66", "neighbours": "O at 1.89, 1.90, 1.94, 1.95 and 1.95 Å; nearest metal Ga at 2.89 Å", "from_the_defect_Å": 4.93, "in_the_perfect_film": "O at 1.90, 1.90, 1.93, 1.94 and 1.97 Å; nearest metal Ga at 2.89 Å", "moved_from_there_Å": 0.06, "spin_in_s,_p_and_d": {"r²SCAN": "0.003 0.003 0.001", "LAK": "0.002 0.002 0.001", "HSE06": "0.002 0.003 0.001"}, "isotropic_coupling_MHz": {"r²SCAN": 49.2, "LAK": 44.2, "HSE06": 43.2}, "principal_values_MHz": {"r²SCAN": [46.9, 47.2, 53.6], "LAK": [41.7, 42.0, 48.8], "HSE06": [41.0, 41.2, 47.4]}}, {"nucleus": "⁶⁹Ga of atom 34", "neighbours": "O at 1.90, 1.92, 1.93, 2.00, 2.00 and 2.21 Å; nearest metal Ga at 2.87 Å", "from_the_defect_Å": 4.72, "in_the_perfect_film": "O at 1.89, 1.91, 1.94, 2.00, 2.01 and 2.23 Å; nearest metal Ga at 2.89 Å", "moved_from_there_Å": 0.04, "spin_in_s,_p_and_d": {"r²SCAN": "0.002 0.002 0.001", "LAK": "0.002 0.002 0.001", "HSE06": "0.002 0.002 0.001"}, "isotropic_coupling_MHz": {"r²SCAN": 39.8, "LAK": 35.5, "HSE06": 34.6}, "principal_values_MHz": {"r²SCAN": [38.2, 38.3, 42.8], "LAK": [33.9, 34.0, 38.7], "HSE06": [33.1, 33.2, 37.6]}}], "ESR_pattern's_standard_deviation_mT": {"whole": {"r²SCAN": 100.5, "LAK": 102.9, "HSE06": 101.2}, "without_the_nucleus_that_adds_most": {"r²SCAN": 8.2, "LAK": 7.1, "HSE06": 7.5}}, "run_times": ["r²SCAN single point with spin, and hyperfine couplings, in VASP (179 atoms): 1,133 s on 16 vCPUs (Intel Xeon).", "LAK single point with spin, and hyperfine couplings, in VASP (179 atoms): 2,868 s on 16 vCPUs (AMD EPYC).", "HSE06 single point with spin, and hyperfine couplings, in VASP (179 atoms): 3,711 s on 32 vCPUs (AMD EPYC)."]}